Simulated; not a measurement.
{"step": "cyclo[C(CH2CH3)(O)CHCCHCH]* → cyclo[C(CH2CH3)(O)CCCHCH]* + H*", "face": "Rh(211)", "about": "Part of a network of reactions for the thermal atomic layer deposition of Rh on itself. The slab was cut from the crystal at rev-vdW-DF2's lattice (a = 3.811 Å), and is 8.4 Å thick, with its lowest 50% of atoms held. It has (111) terraces three atoms wide, between (100) steps. In rev-vdW-DF2's tests of this slab with Cl, CO and an adatom, a finer k-mesh than the energies' moved an energy of adsorption by up to 0.02 eV (1.3%), a wider cell (where the site was the same) by 0.006 eV (0.4%), and more held layers by 0.03 eV (1.7%), where the percentages are of those energies' mean size. The clean slab has no moment in rev-vdW-DF2, but r²SCAN+rVV10 has a magnetic state that is 2 meV an atom lower, which isn't used.", "method": "Plane-wave PAW DFT in our DFT code. rev-vdW-DF2 made the structures and vibrations, from starts that learned potentials proposed, and r²SCAN+rVV10, optB88-vdW and RPBE are single points on those structures. optB88-vdW is close kin to rev-vdW-DF2, so their agreement shows little, and RPBE has no dispersion, so it binds large fragments too weakly. A star marks what is adsorbed. Each fragment is alone in its cell on a clean face, where a film that grows is crowded and rough. Energies are electronic, with no zero-point energy unless they say so. The slab is Rh72, with its lowest 36 atoms held, in a cell of 1.07 nm² by 27.5 Å, with a dipole correction. Its k-mesh is 2×2 shifted for structures and 3×3 for energies, which are extrapolated from a Gaussian smearing of 0.2 eV. Each energy had a search for lower electronic states. rev-vdW-DF2's also tested for a magnet, and the other methods have spin only where it found one. Wavenumbers are with the slab held still, so by the reduced mass the stretch of a bond to one of its atoms is too low, by up to about half where that atom is much the lighter. Reactants and products are each at their lowest found, and apart, from runs that aren't among those timed here. Atoms count as bonded within 1.22 times the sum of their covalent radii plus 0.1 Å, and hollows of different stacking aren't told apart.", "search": "The learned potential PET-MAD began 18 scans and 40 guesses with the bonds half made, and refined the lowest, which it also tried at 24 other places. Another learned potential climbed from 32 copies of the lowest tops. DFT tried 3 of the lowest paths, and a lower one may exist. Moves between sites and conformers are taken to be faster than the step. One calculator jumped between all these structures, which is the likely cause of any warning on its trajectory's energy.", "known_errors": ["Against 15 barriers of small molecules on Ru, Rh, Ir and NiAl, derived from measurements (three are those of functionals that match molecular beams, one of them RPBE), the mean absolute error was 0.41 eV (46% of the mean size) in rev-vdW-DF2, 0.50 (55%) in r²SCAN+rVV10, 0.35 (39%) in optB88-vdW and 0.16 (18%) in RPBE. On average rev-vdW-DF2 put the 7 from the gas 0.56 eV (77%) too low, the 5 splittings on the surface 0.29 eV (31%) too low and the 3 recombinations 0.28 eV (22%) too high. In rev-vdW-DF2, 29 differences between them of over 0.2 eV (0.87 on average) were 58% off, and 86% had the right sign. So rev-vdW-DF2 missed our pass mark (0.2 eV and 25%, with differences under 50% off and 85% right in sign). RPBE met it. Trends between faces are barely tested. No measured case had a halogen, a precursor or a large ligand, or was on Mo or a silicide.", "A random 162 steps were searched again on PET-MAD alone, about three times as hard and from another seed. In rev-vdW-DF2 its top was over 0.1 eV lower (about 14% of a typical barrier) in 24, and that much higher in 11. Only 10 of the lower ones were converged saddles that lead to the products, and those were at most 0.5 eV lower.", "As a test of the program alone, VASP made r²SCAN+rVV10 single points on the same structures for 1099 steps of smaller fragments without spin. Its barriers differed from our DFT code's by a mean 0.004 eV (0.6% of their mean size), and by at most 0.03."], "outcome": "The top is a saddle that was converged on DFT's forces, with a negative curvature along its mode. DFT relaxations from its two sides gave the structures before and after it. Those could stop at 0.05 eV/Å, so either may be a shelf and no true minimum.", "top_above_the_reactants_eV": {"rev-vdW-DF2": 0.52, "r²SCAN+rVV10": 0.54, "optB88-vdW": 0.61, "RPBE": 0.42, "range": "0.19 eV, 36% of their mean size (0.09 eV without RPBE)"}, "reaction_energy_eV": {"rev-vdW-DF2": -0.2, "r²SCAN+rVV10": -0.26, "optB88-vdW": -0.14, "RPBE": -0.19, "range": "0.12 eV, 61% of their mean size (0.12 eV without RPBE)", "signs": "agree"}, "rates": {"about": "By transition-state theory, at kT/h over the highest in free energy of the top and the two sides, with no tunnelling, diffusion or count of equivalent paths. Where two fragments meet, a constant is per site, and is to be multiplied by both coverages. The adsorbate's atoms vibrate harmonically on a rigid slab, with imaginary modes and those under 50 cm⁻¹ raised to that, which understates the entropy of what is loosely bound.", "°C": [200, 300, 400], "forward": {"rev-vdW-DF2_zero_point_change_to_the_top_eV": -0.14, "rev-vdW-DF2_prefactor_over_the_top_at_300_°C_per_s": "1.8e+13", "log10_rate_constant_per_s": {"rev-vdW-DF2": [9.2, 10.0, 10.5], "r²SCAN+rVV10": [8.9, 9.8, 10.4], "optB88-vdW": [8.2, 9.2, 9.9], "RPBE": [10.2, 10.8, 11.3], "range": [2.0, 1.6, 1.4], "range_without_RPBE": [1.0, 0.8, 0.6]}}, "backward": {"rev-vdW-DF2_zero_point_change_to_the_top_eV": -0.01, "rev-vdW-DF2_prefactor_over_the_top_at_300_°C_per_s": "7.7e+12", "log10_rate_constant_per_s": {"rev-vdW-DF2": [5.3, 6.7, 7.7], "r²SCAN+rVV10": [4.5, 6.0, 7.0], "optB88-vdW": [5.0, 6.4, 7.4], "RPBE": [6.5, 7.6, 8.5], "range": [2.0, 1.6, 1.5], "range_without_RPBE": [0.8, 0.7, 0.7]}}}, "in_rev-vdW-DF2": {"apart": {"cyclo[C(CH2CH3)(O)CHCCHCH]*": "O to 2 Rh; C to 1 Rh (×3); C to 2 Rh", "cyclo[C(CH2CH3)(O)CCCHCH]*": "O to 1 Rh; C to 2 Rh (×2); C to 1 Rh (×2)", "H*": "H to 2 Rh"}, "along_the_path": {"before": {"eV_against_the_top_on_the_structures_mesh": -0.51, "parting_C10–H11_Å": 1.1, "bonded": "O to 2 Rh; C to 1 Rh (×3); C to 2 Rh"}, "top": {"eV_against_the_top_on_the_structures_mesh": 0.0, "parting_C10–H11_Å": 1.55, "bonded": "O to 1 Rh; C to 2 Rh (×2); H to 1 Rh; C to 1 Rh (×2)"}, "after": {"eV_against_the_top_on_the_structures_mesh": -0.56, "parting_C10–H11_Å": 2.89, "bonded": "O to 1 Rh; C to 2 Rh (×2); H to 3 Rh; C to 1 Rh (×2)"}}, "at_the_top": {"bonds_to_the_slab_Å": {"O9–Rh(s)": [1.95], "C10–Rh(s)": [2.02, 2.22], "H11–Rh(s)": [1.62], "C12–Rh(s)": [2.04, 2.12], "C13–Rh(s)": [2.35], "C15–Rh(s)": [2.1]}, "own_bonds_Å": {"C1–C5": 1.53, "C5–C8": 1.56, "C8–O9": 1.4, "C8–C10": 1.56, "C10–C12": 1.44, "C12–C13": 1.48, "C8–C15": 1.54, "C13–C15": 1.44}, "bader_charge_e": -0.78, "bader_charges_e": {"C1": 0.03, "C5": 0.04, "C8": 0.57, "O9": -0.95, "C10": -0.2, "C12": -0.2, "C13": -0.12, "C15": -0.09}, "work_function_eV": {"clean": 5.15, "with_it": 4.62}, "d_band_centre_of_the_bonded_atoms_when_clean_eV": -1.76, "largest_move_of_a_slab_atom_Å": 0.16, "wavenumbers_cm-1": "748i 95 98 132 160 179 230 245 286 317 357 426 451 491 512 556 593 664 705 757 772 836 881 933 943 970 1003 1010 1024 1087 1104 1172 1227 1254 1274 1301 1360 1420 1434 1447 1894 2926 2932 2938 2963 2997 3030 3038", "structure_Å": "C1 0.00 0.00 3.15; H2 0.25 -1.06 3.04; H3 0.54 0.55 2.37; H4 0.38 0.34 4.13; C5 -1.51 0.21 3.07; H6 -1.78 1.27 3.24; H7 -2.00 -0.37 3.87; C8 -2.15 -0.25 1.73; O9 -1.63 -1.51 1.44; C10 -1.97 0.86 0.65; H11 -0.68 1.63 1.04; C12 -3.15 1.67 0.56; C13 -4.23 0.98 1.31; H14 -5.11 1.51 1.71; C15 -3.69 -0.23 1.87; H16 -4.13 -0.73 2.73; Rh(s) -2.34 -2.67 0.04; Rh(s) -2.97 0.71 -1.32; Rh(s) -0.52 1.57 -0.57; Rh(s) -2.73 3.31 -0.58; Rh(s) -4.47 -1.01 0.09"}}, "run_times": ["a search for a fragment's poses with the learned potential PET-MAD (88 atoms): 687 s on 16 vCPUs (Intel Xeon).", "a search for a step's saddles with the learned potential PET-MAD (88 atoms): 556 s on 16 vCPUs (AMD EPYC).", "rev-vdW-DF2 search for a saddle and its ends in our DFT code, with the learned potential PET-MAD choosing the steps (88 atoms): 3,458 s on 16 vCPUs (Intel Xeon).", "rev-vdW-DF2 relaxation of a slab in our DFT code (72 atoms): 34 s on 16 vCPUs (AMD EPYC).", "rev-vdW-DF2 single point on a slab in our DFT code, with a search for lower electronic states, 3 runs (72 to 88 atoms): 21 to 455 s each on 16 vCPUs (AMD EPYC).", "r²SCAN+rVV10 single point on a slab in our DFT code, with a search for lower electronic states, 2 runs (72 to 88 atoms): 139 to 241 s each on 16 vCPUs (AMD EPYC).", "optB88-vdW single point on a slab in our DFT code, with a search for lower electronic states, 2 runs (72 to 88 atoms): 38 to 166 s each on 16 vCPUs (AMD EPYC, Intel Xeon).", "RPBE single point on a slab in our DFT code, with a search for lower electronic states, 2 runs (72 to 88 atoms): 29 to 54 s each on 16 vCPUs (AMD EPYC).", "searches for saddles and their ends with a learned potential, and not DFT (88 atoms): 6 s on one shared H100.", "rev-vdW-DF2 force constants of an adsorbate by finite differences in our DFT code, 3 runs (88 atoms): 629 to 1,956 s each on 16 vCPUs (AMD EPYC, Intel Xeon)."]}